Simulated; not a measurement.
{"formula": "CaZnSnO4", "space_group": "Imma", "property": "relaxed structure and formation energy", "method": {"name": "r²SCAN", "program": "dft", "known_error": "On oxides and halides in our tests, it missed measured formation enthalpies by 0.07 eV per atom and volumes by 1% on average. Its competing phases and elements may have used any of our builds. Put on one zero, their energies agreed within 0.13 meV per atom in nine of ten, but about one magnetic run in fifty ended in another state."}, "notes": ["A learned potential took the relaxation's first steps, and DFT finished it. No distortion of lower symmetry was looked for, except any that an order of spins or orbitals brings, so the crystal may be unstable against one.", "The values with spin–orbit coupling rest on a further run, with no atom moved. All the others leave it out.", "The hull is built from a list of measured and predicted phases of these elements, in the same method. Most of those were relaxed by a learned potential and then loosely by DFT, which in a few left the potential's cell as it was.", "A label such as O1 counts that element's sites, in the structure's order.", "The formation energy is relative to fcc Ca, hcp Zn, grey Sn and O₂ molecules.", "Our list of phases has no other structure of this formula, so none was compared.", "The gap of an oxide of Zn, Cd, In or tetravalent Sn in r²SCAN is often half the real one."], "structure": {"cell": {"a": 6.351, "b": 6.358, "c": 9.149}, "sites": [["Ca", "4e", 0, 0.25, 0.6369], ["Zn", "4c", 0.25, 0.25, 0.25], ["Sn", "4a", 0, 0, 0], ["O", "8h", 0, 0.0308, 0.2229], ["O", "8i", 0.2169, 0.25, 0.0046]], "relaxed_in": "r²SCAN", "before_relaxation": {"source": "a calculated one from the Alexandria database", "space_group": "Imma", "cell": {"a": 6.432, "b": 6.436, "c": 9.28}, "sites": [["Ca", "4e", 0, 0.25, 0.6376], ["Zn", "4c", 0.25, 0.25, 0.25], ["Sn", "4a", 0, 0, 0], ["O", "8h", 0, 0.03, 0.223], ["O", "8i", 0.2181, 0.25, 0.0038]]}}, "values": {"formation_energy_eV_per_atom": -2.159, "energy_above_hull_meV_per_atom": 94, "cohesive_energy_eV_per_atom": 4.76, "band_gap_eV": 2.24, "gap_is_direct": false, "least_direct_gap_eV": 2.29, "density_g_per_cm3": 5.18, "volume_Å3_per_atom": 13.19, "magnetic_order": "none", "formation_energy_with_spin_orbit_eV_per_atom": -2.156, "band_gap_with_spin_orbit_eV": 2.24, "least_direct_gap_with_spin_orbit_eV": 2.29, "dimensions_of_bonding": 3, "is_polar": false, "nearest_neighbours_Å": {"Sn–O": 2.05, "Zn–O": 2.13, "Ca–O": 2.2}, "neighbours": {"Ca": "4 O (2 at 2.20 and 2 at 2.22 Å) [CaO₄ tetrahedron]", "Zn": "6 O (4 at 2.13 and 2 at 2.26 Å) [ZnO₆ octahedron, angles 79 to 101°]", "Sn": "6 O (2 at 2.05 and 4 at 2.10 Å) [SnO₆ octahedron, angles 82 to 98°]", "O1": "1 Sn at 2.05 Å, 2 Zn at 2.13 Å and 1 Ca at 2.20 Å", "O2": "2 Sn at 2.10 Å, 1 Ca at 2.22 Å and 1 Zn at 2.26 Å"}, "shortest_distances_of_other_pairs_Å": {"Zn–Zn": 3.18, "Sn–Sn": 3.18, "Zn–Sn": 3.21, "Ca–Sn": 3.68, "Ca–Zn": 3.7, "Ca–Ca": 3.79}, "lowest_mixture_of_other_formulas": [{"formula": "CaSnO3", "space_group": "Pnma", "share_of_atoms": 0.714, "formation_energy_eV_per_atom": -2.5, "structure_is_from": "the Materials Project"}, {"formula": "ZnO", "space_group": "P6_3mc", "share_of_atoms": 0.286, "formation_energy_eV_per_atom": -1.636, "structure_is_from": "the Materials Project"}], "energy_above_that_mixture_meV_per_atom": 94}, "notes_on_the_results": {"notes": ["Through its 4 O, Ca shares corners with 6 Zn and 6 Sn. Through its 6 O, Zn shares edges with 2 Zn and 4 Sn, and corners with 6 Ca. Through its 6 O, Sn shares edges with 4 Zn and 2 Sn, and corners with 6 Ca.", "No moments survive from a start with parallel spins.", "The band gap is indirect, from the zone-boundary point k = (0, 0.5, 0.5) to Γ. The least direct gap lies at Γ. Here k is in the reciprocal axes of the conventional cell."]}, "run_times": {"relaxation_and_ground_state": ["The learned potential PET-MAD, first guess at the structure, which DFT may not use (14 atoms): 15 s on 4 vCPUs (AMD EPYC).", "r²SCAN single point, 3 runs (14 atoms): from 6 s (3×3×3 k-mesh) to 17 s (200 k-points) on 4 vCPUs (AMD EPYC), summing to 34 s.", "r²SCAN relaxation (14 atoms, 48 k-points, 5 steps): 13 s on 4 vCPUs (AMD EPYC).", "r²SCAN single point with band energies, 2 runs (14 atoms, 48 k-points): 10 s (bands at 19 k-points) and 16 s (bands at 77 k-points) on 4 vCPUs (AMD EPYC).", "r²SCAN+SOC single point with band energies (14 atoms, 3×3×3 k-mesh, bands at 10 k-points): 7 s on 16 vCPUs (AMD EPYC).", "Together these used 7.7 vCPU-minutes."]}}